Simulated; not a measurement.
{"formula": "AmBO3", "space_group": "Pnma", "property": "orbital make-up of the electronic states", "method": {"name": "r²SCAN, with Löwdin's projections of the states", "program": "our DFT code", "known_error": "In our tests on 61 crystals, our DFT code and VASP agreed within 0.05 eV on a centre and 1 point on a share nine times in ten, but another choice of orbitals often changes a share by 10 to 60% of itself, and typically moves a centre by 0.1 eV, or by 0.3 for an early metal's d and 0.7 for a metal's p."}, "notes": ["Our DFT code projects the states on free atoms' orbitals, made orthogonal by Löwdin's method, and our own script averages over energy, so counts and shares are approximate.", "A shell's centre is the mean energy of the middle 80% of its filled states, over all its element's atoms, and its marks are the means around their 10% and 90% points. Its count includes its share of the bonds, so a formally empty shell has one too.", "What a shell has below the lowest energy that is counted, as in the 2s bands of N, O and F, is left out, so its count can be short.", "Energies are from the valence-band top, and states are counted down to −12 eV. A shell may have gaps between its marks, so its centre is a mean and needn't be a level. Weight in a distant band can pull a mark far out, and the centre too.", "In reality the 5f states of Am are much changed by spin–orbit coupling and by correlation, which are left out, so their figures are only a rough guide.", "The shares of the highest filled and the lowest empty state are means over any states that are degenerate with them. Those within 0.3 eV can differ, since a flatter band nearby can outweigh that state.", "The rest of the states lies in shells that aren't named, such as most elements' outer s, or in no orbital, as between the atoms. Most metals' empty p shells aren't projected on, so their neighbours' counts and shares take in part of that weight.", "The d shell of Am is wide enough to take in part of the neighbours' states, so its weight in the filled states can be too high.", "The remaining notes are on the crystal's structure and ground state.", "Nearly all the compounds of Am from which the hull is built are copies of like elements' compounds, so a missing competing phase is likelier than usual.", "A partly filled 5f shell has several states in r²SCAN, and a calculation can end in one that is up to 0.1 eV per atom above the lowest, with another gap and another ranking of the magnetic orders. In our tests against measurement, r²SCAN bound trivalent americium too weakly, by about 0.8 eV for each Am atom, and tetravalent by 0.4. So it can make americium divalent where it really isn't.", "The ground state's moments on americium are the spins alone, without the orbital moments that spin–orbit coupling brings. In trivalent americium, the usual kind, the orbital moment cancels the spin, so americium may really have no moment.", "r²SCAN puts the filled 5f levels of americium too high and the empty ones too low, so the real gap may be much wider than r²SCAN's, as it was by 1.5 to 2 eV in our tests of three dioxides.", "The ground state's two gaps alone don't show whether spin–orbit coupling has inverted the bands.", "With spin–orbit coupling a gap in r²SCAN is usually too narrow, unless the bands are inverted, so it needn't be nearer the real one than the gap without.", "r²SCAN can choose the wrong magnetic order, or give one to a crystal that really has none."], "structure": {"cell": {"a": 5.759, "b": 5.053, "c": 7.987}, "sites": [["Am", "4c", 0.2408, 0.25, 0.0861], ["B", "4c", 0.087, 0.25, 0.7369], ["O", "4c", 0.0997, 0.25, 0.5674], ["O", "8d", 0.0935, 0.0164, 0.825]], "relaxed_in": "r²SCAN", "starting_structure": "a guess, made by putting other elements into another crystal's structure, with its cell estimated from like compounds, by learned potentials and a fit to DFT's volumes"}, "values": {"filled_shells": {"Am 6d": {"electrons_per_atom": 1.1, "centre_eV": -4.72, "lower_mark_eV": -7.2, "upper_mark_eV": -2.7}, "Am 5f": {"electrons_per_atom": 6.2, "centre_eV": -0.5, "lower_mark_eV": -2.0, "upper_mark_eV": 0.0}, "B 2p": {"electrons_per_atom": 1.0, "centre_eV": -5.96, "lower_mark_eV": -6.9, "upper_mark_eV": -4.4}, "O 2p": {"electrons_per_atom": 4.8, "centre_eV": -4.23, "lower_mark_eV": -6.9, "upper_mark_eV": -2.5}}, "shares_within_0.3_eV_of_the_valence_band_top_percent": {"Am 5f": 92, "O 2p": 6, "Am 6d": 1, "the rest": 1}, "shares_within_0.3_eV_of_the_conduction_band_bottom_percent": {"Am 5f": 89, "O 2p": 8, "Am 6d": 1, "the rest": 2}, "shares_of_the_highest_filled_state_percent": {"Am 5f": 89, "O 2p": 9, "Am 6d": 1, "the rest": 1}, "shares_of_the_lowest_empty_state_percent": {"Am 5f": 92, "O 2p": 4, "Am 6d": 1, "the rest": 2}}, "ground_state": {"method": "r²SCAN", "program": "our DFT code", "energy_above_hull_meV_per_atom": 22, "magnetic_order": "antiferromagnetic"}, "notes_on_the_results": {"notes": ["The remaining notes are on the crystal's structure and ground state.", "The crystal lies 22 meV per atom above another structure of this formula, one built by analogy with a form of YBO₃, in space group Cmcm."]}, "run_times": {"this_property": ["Our DFT code, r²SCAN single point with density of states (20 atoms, 120 k-points, 770-point k-mesh for the density of states, spin-polarised): 3.4 min on 16 vCPUs (Intel Xeon)."]}}